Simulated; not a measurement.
{"formula": "Na2Pu2O7", "space_group": "P2_1/m", "property": "relaxed structure and formation energy", "method": {"name": "r²SCAN+U (U = 1 eV on Pu)", "program": "dft", "known_error": "On 18 oxides and halides of Np and Pu in our tests, each left out of the fit of its elements' energies, it missed measured formation enthalpies by 0.04 eV per atom on average, but, partly against estimated enthalpies, it put some halides 0.05 to 0.27 too low."}, "notes": ["A learned potential took the relaxation's first steps, and DFT finished it. No distortion of lower symmetry was looked for, except any that an order of spins or orbitals brings, so the crystal may be unstable against one.", "The values with spin–orbit coupling rest on a further run, with no atom moved and the spins started along c. All the others leave it out.", "The hull is built from a list of measured and predicted phases of these elements, in the same method. Most of those were relaxed by a learned potential and then loosely by DFT, which in a few left the potential's cell as it was.", "The energies of the metals with a U, and of O₂, F₂ and Cl₂, each have a shift that is fitted to measured formation enthalpies.", "The density takes Pu's mass number as 244.", "A label such as Na1 counts that element's sites, in the structure's order.", "The formation energy is relative to bcc Na, Pu's fitted energy and O₂'s fitted energy.", "The moments on plutonium are the spins alone, without the orbital moment, which opposes the spin and is usually as large or larger. The real moments on plutonium, and their order, may be quite different, or they may vanish.", "Plutonium has no stable isotope, so this crystal is radioactive.", "Its gap is called direct or indirect in the zone of the magnetic cell, which is twice as large as the crystal's primitive cell and folds its bands.", "The formation energy isn't corrected for spin–orbit coupling.", "In our tests on NpO₂ and PuO₂, the gap in r²SCAN+U was 0.9 to 1.4 eV too narrow (against the measured gaps in McCleskey et al., J. Appl. Phys. 113, 013515, 2013).", "With spin–orbit coupling a gap in r²SCAN+U is usually too narrow, so it needn't be nearer the real one than the gap without.", "r²SCAN+U can choose the wrong magnetic order, or give one to a crystal that really has none."], "caution": "Some of these results are doubtful; see the notes after them.", "structure": {"cell": {"a": 6.235, "b": 8.075, "c": 6.648, "beta": 111.2}, "sites": [["Na", "2a", 0, 0, 0], ["Na", "2e", 0.0142, 0.25, 0.4768], ["Pu", "2d", 0.5, 0, 0.5], ["Pu", "2e", 0.4982, 0.25, 0.9603], ["O", "2e", 0.1856, 0.25, 0.8552], ["O", "2e", 0.4468, 0.25, 0.577], ["O", "2e", 0.816, 0.25, 0.0812], ["O", "4f", 0.189, 0.53, 0.4124], ["O", "4f", 0.4643, 0.0337, 0.1872]], "relaxed_in": "r²SCAN+U (U = 1 eV on Pu)", "before_relaxation": {"source": "a guess, made by putting other elements into another crystal's structure, and relaxing or resizing it with learned potentials", "space_group": "P2_1/m", "cell": {"a": 6.328, "b": 7.831, "c": 6.709, "beta": 110.95}, "sites": [["Na", "2a", 0, 0, 0], ["Na", "2e", 0.0166, 0.25, 0.4822], ["Pu", "2d", 0.5, 0, 0.5], ["Pu", "2e", 0.4952, 0.25, 0.9632], ["O", "2e", 0.1859, 0.25, 0.8665], ["O", "2e", 0.4313, 0.25, 0.5884], ["O", "2e", 0.8088, 0.25, 0.0797], ["O", "4f", 0.1912, 0.538, 0.4053], ["O", "4f", 0.4712, 0.0386, 0.1833]]}}, "values": {"formation_energy_eV_per_atom": -2.554, "energy_above_hull_meV_per_atom": 0, "band_gap_eV": 1.27, "gap_is_direct": true, "least_direct_gap_eV": 1.27, "density_g_per_cm3": 6.88, "volume_Å3_per_atom": 14.18, "magnetic_order": "antiferromagnetic", "kind_of_order_is_decided_in_this_method": true, "net_moment_μB_per_formula_unit": 0.0, "band_gap_with_spin_orbit_eV": 0.84, "dimensions_of_bonding": 3, "is_polar": false, "nearest_neighbours_Å": {"Pu–O": 1.82, "Na–O": 2.35}, "neighbours": {"Na1": "8 O at 2.48 to 2.72 Å", "Na2": "7 O at 2.35 to 2.61 Å", "Pu1": "6 O (2 at 1.83, 2 at 2.03 and 2 at 2.14 Å) [PuO₆ octahedron, uneven bonds, angles 81 to 99°]", "Pu2": "7 O (2 at 1.82 to 1.85 and 5 at 2.37 to 2.54 Å, the nearest two 177° apart)", "O1": "1 Pu at 1.82 Å and 3 Na (1 at 2.35 and 2 at 2.67 Å)", "O2": "3 Pu (2 at 2.14 and 1 at 2.45 Å, the nearest two 142° apart) and 1 Na at 2.53 Å", "O3 and O4": "1 Pu at 1.83 to 1.85 Å and 3 Na at 2.45 to 2.61 Å", "O5": "3 Pu (1 at 2.03, 1 at 2.37 and 1 at 2.54 Å) and 1 Na at 2.72 Å"}, "shortest_distances_of_other_pairs_Å": {"Na–Pu": 3.52, "Pu–Pu": 3.67, "Na–Na": 3.73}, "lowest_mixture_of_other_formulas": [{"formula": "Na2PuO4", "space_group": "Pbam", "share_of_atoms": 0.636, "formation_energy_eV_per_atom": -2.438, "structure_is_by_analogy": true}, {"formula": "PuO2", "space_group": "Fm-3m", "share_of_atoms": 0.273, "formation_energy_eV_per_atom": -3.613, "structure_is_from": "the Materials Project"}, {"formula": "O2", "share_of_atoms": 0.091}], "energy_above_that_mixture_meV_per_atom": -17}, "notes_on_the_results": {"notes": ["Through its 8 O, Na1 shares edges with 6 Na and 6 Pu. Through its 7 O, Na2 shares edges with 6 Na and 3 Pu, and corners with 3 Pu. Through its 6 O, Pu1 shares edges with 4 Na and 2 Pu, and corners with 2 Na and 4 Pu (Pu–O–Pu 139 to 142°). Through its 7 O, Pu2 shares edges with 5 Na and 4 Pu, and corners with 1 Na and 2 Pu.", "Another structure of this formula, one built by analogy with a form of Na₂U₂O₇, in space group C2/m, lies 1 meV per atom above the crystal, which counts as a tie, and has nearly the same volume.", "Occupations of the f shells' natural orbitals, out of 1 for each spin, with U = 1 eV on Pu: Pu1, majority 0.99, 0.64, 0.50, 0.36, 0.26, 0.24, 0.20 and minority 0.56, 0.32, 0.26, 0.22, 0.20, 0.18, 0.00; Pu2, majority 0.99 × 2, 0.97, 0.63, 0.25 × 2, 0.07 and minority 0.45, 0.17 × 2, 0.06, 0.03, 0.02, 0.01. These 5f orbitals are found without spin–orbit coupling, which would mix them, so the real states are combinations of them.", "The electrons with a U may settle in several states, and this is the lowest that a search found in this cell.", "Its band edges weren't searched for again with spin–orbit coupling, so its gap with that may be too wide."]}, "run_times": {"relaxation_and_ground_state": ["The learned potential PET-OMat, first guess at the structure, which DFT may not use (22 atoms): 10 s on 4 vCPUs (AMD EPYC).", "r²SCAN+U single point, 11 runs (22 atoms): from 31 s (20 k-points, light settings) to 2.5 min (36 k-points, spin-polarised) on 4 vCPUs (Intel Xeon), summing to 15 min.", "r²SCAN+U single point, 18 runs: from 20 s (22 atoms, 120 k-points) to 4.4 min (44 atoms, 72 k-points, spin-polarised) on 16 vCPUs, summing to 24 min.", "r²SCAN+U search for the lowest filling of the orbitals, 2 runs (spin-polarised, light settings): 92 s (44 atoms, 4 k-points) and 2.6 min (22 atoms, 8 k-points) on 4 vCPUs (Intel Xeon).", "r²SCAN+U relaxation, 3 runs (22 atoms): from 41 s (72 k-points, 2 steps) to 5.3 min (60 k-points, spin-polarised, 10 steps) on 16 vCPUs (Intel Xeon), summing to 7.3 min.", "r²SCAN+U single point with band energies, 3 runs (44 atoms, spin-polarised): from 79 s (12 k-points, bands at 14 k-points) to 4.2 min (72 k-points, bands at 69 k-points) on 16 vCPUs (Intel Xeon), summing to 8.4 min.", "r²SCAN+U+SOC single point with band energies (44 atoms, 12 k-points, bands at 14 k-points): 21 min on 16 vCPUs (Intel Xeon).", "Together these used 17 vCPU-hours."]}}